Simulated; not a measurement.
{"series": "Guests making the same hops into vacancies of amorphous Ru₇₀Ta₃₀, in which only the guest changes", "guest": "Re", "host": "amorphous Ru₇₀Ta₃₀", "what": "One Re atom on a site of Ru, hopping into a vacancy of that site's element beside it. A real glass needn't diffuse by vacancies, which can close up, above all when it's warm.", "method": "Plane-wave PAW DFT in our DFT code, in neutral cells at the host's own lattice, with a Gaussian smearing of 0.1 eV and no vibrational terms. r²SCAN relaxed the atoms to about 0.025 eV/Å, and ran climbing-image elastic bands to 0.06, at the one k-point (¼, ¼, ¼) and without the program's default test that a top has only one unstable direction. Its energies are single points with a search for lower electronic states, on a shifted 2×2×2 mesh, with a smooth cutoff centred on 510 eV, and are extrapolated to no smearing. PBEsol and RPBE have the same structures, scaled to the host's volume in that functional, with no relaxation or search of their own, so a very low barrier can come out negative. They start from r²SCAN's state, or for a foreign guest from V to Ni afresh, with a moment on it.", "search": "The learned potential PET-MAD-S 1.6 tried 24 random vacancies, each with up to three of its nearest like atoms. 16 stayed open at both ends of a hop with a barrier, and each took its easiest such hop. r²SCAN ran 12 of them for the host's own atom, and these are among those that it confirmed. So they aren't a fair sample of all its sites, and probably favour that atom over a guest. A guest starts from that atom's band. The potential also relaxed three bowed paths for it, and r²SCAN ran the lowest that went another way, if that was about as low. Other neighbours' hops, and the vacancy's way back round the guest, weren't tried.", "definitions": "The substitution energy is that of exchanging a host atom for the guest, with both elements as reservoirs. It and the binding count from any lower state to which the host relaxed once its atom was put back (host_settled_by_eV). A vacancy's formation energy is against its own element too. The binding is positive where the guest makes the vacancy cheaper to form. The barrier is the path's top over its start. The activation over the host's own atom is the guest's barrier, less that atom's on the same hop and less the binding. An element's reference is its crystal, relaxed in each functional: hexagonal close-packed Re; hexagonal close-packed Ru. A rate is (kT/h) exp(−barrier/kT), with that prefactor assumed, for a guest that is already at the start. It ignores the hop back, and so is no rate of diffusion. Neighbours lie within 0.45 Å of the sum of the two covalent radii. Charges and volumes are Bader's, and are null where the program warned of unstable basins at or beside the guest, and for Be, whose charges proved erratic. Moments are Hirshfeld's, and in a host that is otherwise no magnet a small one on the cell alone may be an artefact. atoms_near lists those within 3.6 Å of the guest, by their x, y and z from it in Å. band is at the one k-point, and gives each image's distance of the guest from its start in Å, and its energy in eV. Of the other bands, an unfinished one was usually stopped as too high, so its top is no saddle, and one to no well ends under 0.05 eV below its top. band's_warnings are the program's own codes. estimated_change_at_a_relaxed_volume_eV comes from the pressures and the bulk modulus, and isn't included in any value.", "lab_check": "This missed its check. In 14 cases in glasses of metals alone, changes between guests in the main method's mean activation over the host's own atom were set against those in measured activation energies of diffusion (Hahn et al., 1987; Dörner and Mehrer, 1991; Sharma et al., 1994; Faupel et al., 2003). They were off by a mean of 0.28 eV, or 99% of their measured size, and 3 of the 6 over 0.3 eV had the right sign. No barrier, binding, substitution energy or vacancy's energy was checked by itself.", "known_errors": "Sites differ, and one guest's barriers in one host scatter by a median 60% of their mean. A missed path leaves a barrier too high. Twice as many bowed paths from another seed moved 48 barriers by a mean of 0.000 eV (0.0% of their mean size). Going from the one k-point to the mesh moved 1309 barriers of voids and vacancies by a mean of 0.05 eV (5% of their mean size), and a 3×3×3 mesh then moved 16 voids' barriers by a mean of 0.02 eV (1% of their mean size). VASP's r²SCAN, on the same structures, differed from 23 barriers by a mean of 0.005 eV (0.5% of their mean size). The test of a top's order left 13 voids' barriers unchanged, 12 of them in metallic glasses. Three more, in trial cells of nitrides, gave no comparison, as the repeat found a lower start. No larger cell was tried.", "the_host": {"cells": "3 periodic cells with no surface, chosen from four or five for a low energy and no strong Bragg peak, though so small a cell can be partly ordered or demixed. Learned potentials quenched them from the melt (NEP89, under 1 GPa, at about 100 K/ps; PET-MAD-S 1.6 at about 60 K/ps). The learned PET-MAD-S 1.6 annealed each briefly and kept whichever of 460 or more local disturbances, swaps of unlike atoms among them, lowered it, and r²SCAN relaxed it to about zero stress. Such a glass can still settle further, and a deposited film can be more porous, less pure or crystalline.", "atoms_in_a_cell": {"Ru": 70, "Ta": 30}, "in_r²SCAN_without_spin": {"density_g_cm3": 13.65, "one_cell's_rough_bulk_modulus_GPa": 280, "states_at_the_Fermi_level_per_eV_and_atom": 0.82, "mean_Bader_charges_e": {"Ru": -0.55, "Ta": 1.28}}}, "over_the_hops": {"on_Ru_sites": {"substitution_energy_eV": {"count": 4, "mean": {"r²SCAN": 0.18, "PBEsol": 0.18, "RPBE": 0.18}, "r²SCAN's_range": [-0.01, 0.31], "r²SCAN's_standard_error": 0.08, "methods'_agreement_beyond_0.05_eV": {"on_each_member's_sign": {"agree": 3, "disagree": 0, "too_close_to_tell": 1}, "on_each_pair's_order": {"agree": 5, "disagree": 0, "too_close_to_tell": 1}}}, "binding_to_the_vacancy_eV": {"count": 4, "mean": {"r²SCAN": 0.01, "PBEsol": 0.02, "RPBE": 0.0}, "r²SCAN's_range": [-0.16, 0.2], "r²SCAN's_standard_error": 0.08, "methods'_agreement_beyond_0.05_eV": {"on_each_member's_sign": {"agree": 2, "disagree": 0, "too_close_to_tell": 2}, "on_each_pair's_order": {"agree": 6, "disagree": 0}}}, "barrier_eV": {"count": 4, "mean": {"r²SCAN": 0.53, "PBEsol": 0.43, "RPBE": 0.46}, "r²SCAN's_range": [0.24, 0.94], "r²SCAN's_standard_error": 0.16, "methods'_agreement_beyond_0.05_eV": {"on_each_member's_sign": {"agree": 4, "disagree": 0}, "on_each_pair's_order": {"agree": 5, "disagree": 0, "too_close_to_tell": 1}}}, "activation_over_the_host's_own_atom_eV": {"count": 4, "mean": {"r²SCAN": 0.05, "PBEsol": 0.02, "RPBE": 0.07}, "r²SCAN's_range": [-0.28, 0.37], "r²SCAN's_standard_error": 0.13, "methods'_agreement_beyond_0.05_eV": {"on_each_member's_sign": {"agree": 2, "disagree": 0, "too_close_to_tell": 2}, "on_each_pair's_order": {"agree": 5, "disagree": 0, "too_close_to_tell": 1}}}}}, "hops": [{"hop": 1, "cell": 1, "between_sites_of": "Ru", "barrier_eV": {"r²SCAN": 0.24, "PBEsol": 0.23, "RPBE": 0.21}, "end_over_start_eV": {"r²SCAN": -1.14, "PBEsol": -1.19, "RPBE": -1.12}, "substitution_energy_eV": {"r²SCAN": 0.3, "PBEsol": 0.29, "RPBE": 0.29}, "binding_to_the_vacancy_eV": {"r²SCAN": 0.07, "PBEsol": 0.07, "RPBE": 0.05}, "activation_over_the_host's_own_atom_eV": {"r²SCAN": 0.06, "PBEsol": 0.04, "RPBE": 0.09}, "barrier_of_the_host's_own_atom_eV": {"r²SCAN": 0.1, "PBEsol": 0.12, "RPBE": 0.08}, "vacancy's_formation_energy_with_no_guest_eV": {"r²SCAN": 2.26, "PBEsol": 2.39, "RPBE": 2.13}, "log10_of_the_hop's_rate_per_s": {"100 °C": {"r²SCAN": 9.7, "PBEsol": 9.8, "RPBE": 10.1, "spread": 0.4}, "400 °C": {"r²SCAN": 11.4, "PBEsol": 11.5, "RPBE": 11.6, "spread": 0.2}}, "in_r²SCAN": {"with_no_vacancy": {"distance_from_the_site_Å": 0.1, "neighbours": {"Ru": {"count": 7, "shortest_Å": 2.48, "mean_Å": 2.7}, "Ta": {"count": 5, "shortest_Å": 2.68, "mean_Å": 2.93}}, "charge_e": -0.28, "volume_Å³": 16.6, "moment_μB": 0.0}, "at_the_start": {"neighbours": {"Ru": {"count": 7, "shortest_Å": 2.38, "mean_Å": 2.85}, "Ta": {"count": 5, "shortest_Å": 2.76, "mean_Å": 2.89}}, "charge_e": -0.41, "volume_Å³": 18.5, "moment_μB": 0.0, "atoms_near": "Ru 2.31 -0.45 0.32; Ru -1.79 1.44 0.90; Ta -0.64 -0.92 -2.53; Ru -2.59 -0.10 -1.01; Ru -0.82 1.97 -1.80; Ta 1.17 2.53 -0.27; Ta 0.15 -2.83 -0.23; Ru 1.87 0.70 -2.06; Ta -2.07 -1.45 1.49; Ta 1.63 1.26 2.34; Ru 1.76 -1.91 -1.95; Ru -0.85 0.62 3.23"}, "at_the_top": {"neighbours": {"Ru": {"count": 7, "shortest_Å": 2.41, "mean_Å": 2.92}, "Ta": {"count": 5, "shortest_Å": 2.63, "mean_Å": 3.0}}, "charge_e": -0.28, "volume_Å³": 19.1, "moment_μB": 0.0, "atoms_near": "Ru 2.30 0.45 -0.57; Ru -1.59 1.98 0.13; Ta -2.34 -0.86 0.84; Ta -0.17 -2.49 -1.10; Ru -0.87 1.24 2.51; Ta 1.52 1.96 1.60; Ru 2.28 -2.01 0.10; Ru -2.54 0.44 -1.64; Ru -0.37 -2.91 1.23; Ta -0.63 -0.25 -3.16; Ru 1.67 -1.28 -2.54; Ta 1.12 3.11 -1.03"}, "moving_most_across_the_top": "the guest", "at_the_end": {"neighbours": {"Ru": {"count": 8, "shortest_Å": 2.47, "mean_Å": 2.72}, "Ta": {"count": 4, "shortest_Å": 2.88, "mean_Å": 2.95}}, "charge_e": -0.21, "volume_Å³": 17.3, "moment_μB": 0.0}, "jump_Å": 2.34, "neighbours_left_behind": 6, "other_atoms_that_moved_over_1_Å": [], "band": [[0.0, 0.0], [0.1, 0.07], [0.4, 0.15], [1.0, 0.25], [1.6, -0.28], [2.2, -1.06], [2.3, -1.25]], "moved_with_spin": false, "rise_in_the_cell's_pressure_from_start_to_top_GPa": -0.16, "estimated_change_at_a_relaxed_volume_eV": {"barrier": -0.01}}}, {"hop": 2, "cell": 1, "between_sites_of": "Ru", "barrier_eV": {"r²SCAN": 0.94, "PBEsol": 0.77, "RPBE": 0.83}, "end_over_start_eV": {"r²SCAN": -0.27, "PBEsol": -0.41, "RPBE": -0.28}, "substitution_energy_eV": {"r²SCAN": 0.14, "PBEsol": 0.11, "RPBE": 0.14}, "binding_to_the_vacancy_eV": {"r²SCAN": -0.16, "PBEsol": -0.15, "RPBE": -0.15}, "activation_over_the_host's_own_atom_eV": {"r²SCAN": 0.37, "PBEsol": 0.32, "RPBE": 0.38}, "barrier_of_the_host's_own_atom_eV": {"r²SCAN": 0.73, "PBEsol": 0.59, "RPBE": 0.6}, "vacancy's_formation_energy_with_no_guest_eV": {"r²SCAN": 1.23, "PBEsol": 1.34, "RPBE": 1.17}, "log10_of_the_hop's_rate_per_s": {"100 °C": {"r²SCAN": 0.2, "PBEsol": 2.6, "RPBE": 1.6, "spread": 2.4}, "400 °C": {"r²SCAN": 6.1, "PBEsol": 7.4, "RPBE": 6.9, "spread": 1.3}}, "in_r²SCAN": {"with_no_vacancy": {"distance_from_the_site_Å": 0.1, "neighbours": {"Ru": {"count": 9, "shortest_Å": 2.55, "mean_Å": 2.81}, "Ta": {"count": 4, "shortest_Å": 2.63, "mean_Å": 2.92}}, "charge_e": -0.11, "volume_Å³": 16.1, "moment_μB": 0.0}, "at_the_start": {"neighbours": {"Ru": {"count": 8, "shortest_Å": 2.58, "mean_Å": 2.82}, "Ta": {"count": 4, "shortest_Å": 2.62, "mean_Å": 2.88}}, "charge_e": -0.17, "volume_Å³": 17.6, "moment_μB": 0.0, "atoms_near": "Ru 1.96 -1.46 0.85; Ru -1.07 1.86 1.43; Ta -2.13 -0.96 -1.19; Ta 1.51 1.73 1.36; Ru 1.67 -1.09 -1.84; Ru -2.24 -0.56 1.57; Ru -0.66 0.49 -2.72; Ru 0.11 -2.78 -0.73; Ta -0.41 -2.32 1.86; Ru 0.14 -0.08 3.06; Ru 2.98 0.71 -0.41; Ta 1.52 1.65 -2.33"}, "at_the_top": {"neighbours": {"Ru": {"count": 7, "shortest_Å": 2.53, "mean_Å": 2.97}, "Ta": {"count": 5, "shortest_Å": 2.61, "mean_Å": 3.02}}, "charge_e": -0.26, "volume_Å³": 19.3, "moment_μB": 0.0, "atoms_near": "Ru -0.79 0.92 2.22; Ta 1.79 0.32 1.86; Ru -0.35 -0.35 -2.69; Ta -1.69 -1.87 -1.07; Ru -1.72 -1.57 1.78; Ru -2.85 0.51 0.63; Ta -2.24 1.29 -1.60; Ta 1.84 0.85 -2.29; Ru 1.93 -1.78 -1.65; Ru -0.02 2.96 -1.16; Ru 3.31 0.05 -0.32; Ru 0.70 3.03 1.43; Ru 2.52 -2.23 0.82; Ru -1.78 2.93 0.67; Ru 0.51 -3.45 -0.44"}, "moving_most_across_the_top": "the guest", "at_the_end": {"neighbours": {"Ru": {"count": 8, "shortest_Å": 2.55, "mean_Å": 2.79}, "Ta": {"count": 4, "shortest_Å": 2.65, "mean_Å": 2.81}}, "charge_e": -0.25, "volume_Å³": 17.2, "moment_μB": 0.0}, "jump_Å": 1.89, "neighbours_left_behind": 6, "other_atoms_that_moved_over_1_Å": ["Ru 1.0"], "band": [[0.0, 0.0], [0.0, 0.14], [0.1, 0.37], [0.2, 0.43], [0.3, 0.51], [1.0, 0.99], [1.7, 0.3], [1.9, -0.05], [2.0, -0.16], [1.9, -0.26], [1.9, -0.38]], "moved_with_spin": false, "rise_in_the_cell's_pressure_from_start_to_top_GPa": -0.39, "estimated_change_at_a_relaxed_volume_eV": {"barrier": -0.02}}}, {"hop": 3, "cell": 2, "between_sites_of": "Ru", "barrier_eV": {"r²SCAN": 0.65, "PBEsol": 0.49, "RPBE": 0.55}, "end_over_start_eV": {"r²SCAN": -0.81, "PBEsol": -0.96, "RPBE": -0.81}, "substitution_energy_eV": {"r²SCAN": -0.01, "PBEsol": 0.01, "RPBE": -0.01}, "binding_to_the_vacancy_eV": {"r²SCAN": -0.09, "PBEsol": -0.04, "RPBE": -0.09}, "activation_over_the_host's_own_atom_eV": {"r²SCAN": 0.04, "PBEsol": -0.03, "RPBE": 0.06}, "barrier_of_the_host's_own_atom_eV": {"r²SCAN": 0.7, "PBEsol": 0.56, "RPBE": 0.57}, "vacancy's_formation_energy_with_no_guest_eV": {"r²SCAN": 2.41, "PBEsol": 2.62, "RPBE": 2.3}, "log10_of_the_hop's_rate_per_s": {"100 °C": {"r²SCAN": 4.2, "PBEsol": 6.3, "RPBE": 5.5, "spread": 2.1}, "400 °C": {"r²SCAN": 8.3, "PBEsol": 9.5, "RPBE": 9.1, "spread": 1.2}}, "in_r²SCAN": {"with_no_vacancy": {"distance_from_the_site_Å": 0.0, "neighbours": {"Ru": {"count": 8, "shortest_Å": 2.48, "mean_Å": 2.58}, "Ta": {"count": 4, "shortest_Å": 2.7, "mean_Å": 3.12}}, "charge_e": 0.07, "volume_Å³": 14.8, "moment_μB": 0.0}, "at_the_start": {"neighbours": {"Ru": {"count": 8, "shortest_Å": 2.5, "mean_Å": 2.7}, "Ta": {"count": 4, "shortest_Å": 2.72, "mean_Å": 3.11}}, "charge_e": 0.03, "volume_Å³": 16.5, "moment_μB": 0.0, "atoms_near": "Ru -1.01 -1.74 -1.48; Ru -1.57 -0.44 1.94; Ru 1.16 -1.00 2.05; Ru -0.54 2.09 1.41; Ru 1.18 -0.46 -2.26; Ru 2.62 0.00 -0.05; Ta 1.22 2.23 -0.97; Ru 1.45 -2.43 -0.32; Ta -1.26 1.03 -2.59; Ta -0.91 -2.97 0.89; Ru -1.24 2.98 -0.86; Ta 2.19 1.56 2.14"}, "at_the_top": {"neighbours": {"Ru": {"count": 9, "shortest_Å": 2.47, "mean_Å": 2.84}, "Ta": {"count": 4, "shortest_Å": 2.67, "mean_Å": 3.13}}, "charge_e": -0.03, "volume_Å³": 17.3, "moment_μB": 0.0, "atoms_near": "Ru -0.12 -2.14 -1.23; Ru -0.87 -0.68 2.25; Ru 0.52 1.92 1.69; Ta -0.39 0.64 -2.56; Ru -0.34 2.62 -0.75; Ru 1.64 -1.23 1.86; Ru -2.06 1.70 0.92; Ru 1.94 -0.78 -2.01; Ta 2.10 1.89 -0.73; Ru -2.36 -2.32 0.62; Ru 3.40 -0.33 0.12; Ta -2.60 -1.43 -1.69; Ta -0.07 -3.35 1.12"}, "moving_most_across_the_top": "the guest", "at_the_end": {"neighbours": {"Ru": {"count": 7, "shortest_Å": 2.57, "mean_Å": 2.73}, "Ta": {"count": 4, "shortest_Å": 2.68, "mean_Å": 2.96}}, "charge_e": -0.25, "volume_Å³": 18.1, "moment_μB": 0.0}, "jump_Å": 2.17, "neighbours_left_behind": 6, "other_atoms_that_moved_over_1_Å": [], "band": [[0.0, 0.0], [0.2, 0.04], [0.5, 0.24], [1.0], [1.3, 0.33], [1.6, 0.12], [1.9, -0.24], [2.1, -0.63], [2.2, -0.79], [2.2, -0.77], [2.2, -0.79]], "moved_with_spin": false, "rise_in_the_cell's_pressure_from_start_to_top_GPa": -0.47, "estimated_change_at_a_relaxed_volume_eV": {"barrier": -0.01}}}, {"hop": 4, "cell": 3, "between_sites_of": "Ru", "barrier_eV": {"r²SCAN": 0.31, "PBEsol": 0.25, "RPBE": 0.27}, "end_over_start_eV": {"r²SCAN": -0.65, "PBEsol": -0.83, "RPBE": -0.65}, "substitution_energy_eV": {"r²SCAN": 0.31, "PBEsol": 0.32, "RPBE": 0.29}, "binding_to_the_vacancy_eV": {"r²SCAN": 0.2, "PBEsol": 0.18, "RPBE": 0.17}, "activation_over_the_host's_own_atom_eV": {"r²SCAN": -0.28, "PBEsol": -0.26, "RPBE": -0.24}, "barrier_of_the_host's_own_atom_eV": {"r²SCAN": 0.39, "PBEsol": 0.33, "RPBE": 0.33}, "vacancy's_formation_energy_with_no_guest_eV": {"r²SCAN": 1.48, "PBEsol": 1.52, "RPBE": 1.36}, "log10_of_the_hop's_rate_per_s": {"100 °C": {"r²SCAN": 8.7, "PBEsol": 9.6, "RPBE": 9.3, "spread": 0.9}, "400 °C": {"r²SCAN": 10.8, "PBEsol": 11.3, "RPBE": 11.2, "spread": 0.5}}, "in_r²SCAN": {"with_no_vacancy": {"distance_from_the_site_Å": 0.1, "neighbours": {"Ru": {"count": 6, "shortest_Å": 2.48, "mean_Å": 2.62}, "Ta": {"count": 5, "shortest_Å": 2.53, "mean_Å": 2.82}}, "charge_e": -0.36, "volume_Å³": 16.1, "moment_μB": 0.0}, "at_the_start": {"neighbours": {"Ru": {"count": 5, "shortest_Å": 2.41, "mean_Å": 2.61}, "Ta": {"count": 5, "shortest_Å": 2.56, "mean_Å": 2.82}}, "charge_e": -0.38, "volume_Å³": 17.4, "moment_μB": 0.0, "atoms_near": "Ru -0.98 1.59 1.53; Ru -1.66 -1.56 -1.01; Ru 2.48 -0.40 0.41; Ta -0.62 1.18 -2.19; Ru 0.60 -2.51 0.21; Ta 0.85 -0.19 2.50; Ta 1.34 -1.57 -2.10; Ta 1.23 2.70 0.01; Ta -2.84 0.96 -0.14; Ru 1.98 1.00 -2.04"}, "at_the_top": {"neighbours": {"Ru": {"count": 5, "shortest_Å": 2.4, "mean_Å": 2.61}, "Ta": {"count": 6, "shortest_Å": 2.62, "mean_Å": 3.05}}, "charge_e": -0.34, "volume_Å³": 18.1, "moment_μB": 0.0, "atoms_near": "Ru -1.31 -1.23 -1.59; Ru -0.52 2.13 0.99; Ru 1.05 -2.29 -0.37; Ta 1.37 0.55 2.16; Ru 2.72 0.10 -0.06; Ta -0.17 1.53 -2.31; Ta -2.50 1.47 -0.58; Ru 0.15 -2.10 2.10; Ta -2.27 0.13 2.16; Ta 1.71 -0.99 -2.50"}, "moving_most_across_the_top": "the guest", "at_the_end": {"neighbours": {"Ru": {"count": 6, "shortest_Å": 2.51, "mean_Å": 2.75}, "Ta": {"count": 6, "shortest_Å": 2.67, "mean_Å": 3.0}}, "charge_e": -0.48, "volume_Å³": 18.2, "moment_μB": 0.0}, "jump_Å": 2.31, "neighbours_left_behind": 4, "other_atoms_that_moved_over_1_Å": [], "band": [[0.0, 0.0], [0.3, 0.13], [0.8, 0.31], [1.6, 0.18], [2.2, -0.55], [2.3, -0.66], [2.3, -0.77]], "moved_with_spin": false, "rise_in_the_cell's_pressure_from_start_to_top_GPa": -0.25, "estimated_change_at_a_relaxed_volume_eV": {"barrier": -0.01}}}], "run_times": ["r²SCAN relaxations and elastic bands in our DFT code, for a hop into a vacancy, 3 runs (99 atoms): 30 to 74 s each on one H200.", "searches for lower electronic states, and single points in r²SCAN, PBEsol and RPBE, in our DFT code, 6 runs (99 to 100 atoms): 44 to 164 s each on one H200.", "a search for paths on the learned potential PET-MAD-S 1.6, 4 runs (99 atoms): 582 to 651 s each on 4 vCPUs (AMD EPYC).", "r²SCAN relaxations and elastic bands in our DFT code, for a hop into a vacancy, 5 runs (99 atoms): 35 to 45 s each on one H100.", "searches for lower electronic states, and single points in r²SCAN, PBEsol and RPBE, in our DFT code, 9 runs (99 to 100 atoms): 50 to 155 s each on one H100.", "r²SCAN relaxations in our DFT code, of a guest on the host's site, 4 runs (100 atoms): 206 to 366 s each on 8 vCPUs (AMD EPYC 9755).", "r²SCAN relaxation of an element's crystal in our DFT code, 2 runs (2 atoms): 12 to 13 s each on 8 vCPUs (AMD EPYC).", "PBEsol relaxation of an element's crystal in our DFT code, 2 runs (2 atoms): 9 s each on 8 vCPUs (AMD EPYC).", "RPBE relaxation of an element's crystal in our DFT code, 2 runs (2 atoms): 8 to 10 s each on 8 vCPUs (AMD EPYC)."]}